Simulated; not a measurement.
{"formula": "RbGeAs", "space_group": "R3m", "property": "spin–orbit splittings at the band edges", "method": {"name": "r²SCAN with spin–orbit coupling", "program": "dft", "known_error": "In our tests on 11 semiconductors with no atom heavier than tellurium, r²SCAN's split-off energies were typically 5% under the measured ones (in Carrier and Wei, arXiv:cond-mat/0403409), while its gaps are usually too narrow, and its spin splittings have had only one test against measurement (Sakano et al., arXiv:1205.3005)."}, "notes": ["The bands, and so the gap, were made self-consistent with spin–orbit coupling, with no atom moved.", "Coordinates of k are in the reciprocal axes of the conventional cell."], "caution": "The crystal's structure or ground state is in some doubt; see the notes after the results.", "values": {"r²SCAN_gap_without_the_coupling_eV": 0.49, "r²SCAN_gap_with_the_coupling_eV": 0.44, "valence_top_at": "near k = (0.03, 0.03, 1.5)", "conduction_bottom_at": "near k = (0, 0, 1.5)", "valence_spin_splitting_meV": 75, "conduction_spin_splitting_meV": 5, "conduction_spin_splitting_coefficient_α_eV_Å": 0.42}, "structure": {"cell": {"a": 3.906, "c": 19.409}, "sites": [["Rb", "3a", 0, 0, 0], ["Ge", "3a", 0, 0, 0.4737], ["As", "3a", 0, 0, 0.2014]], "relaxed_in": "r²SCAN+rVV10", "starting_structure": "a calculated one from the Alexandria database"}, "ground_state": {"method": "r²SCAN+rVV10", "program": "dft", "energy_above_hull_meV_per_atom": 58, "magnetic_order": "none"}, "notes_on_the_results": {"notes": ["Without the coupling, neither edge is a threefold level that lies clear of the other bands, so no split-off energy is given.", "Spins at the valence edge: the band's two branches lie 75 meV apart. The edge lies 0.101 Å⁻¹ from the zone-boundary point k = (0, 0, 1.5), where time reversal makes them meet, and 99 meV higher than the band there. That is more than the splitting, so the edge has been moved by something else, and no linear coefficient describes it. Close to that point the band's branches part by 2αk, with α of 0.80 eV Å across [0 0 1] and next to nothing along it, which doesn't count as the edge's.", "Spins at the conduction edge: the band's two branches lie 5.4 meV apart. The edge lies 0.006 Å⁻¹ from the zone-boundary point k = (0, 0, 1.5), where time reversal makes them meet, and 1.5 meV lower than the band there. Near that point they part by 2αk, with a linear coefficient α of 0.42 eV Å across [0 0 1] and next to nothing along it. The spins circle round the point at right angles to k, in Rashba's pattern. Their component along any one axis makes up at most 50% of their squared length, with each direction of k weighted by its splitting squared. Rashba's pattern makes up 100% of the spins' squared length, with the same weights.", "The remaining notes are on the crystal's structure and ground state.", "In r²SCAN+rVV10, a gap as narrow as this crystal's is often half the real one, or less."]}, "run_times": {"this_property": ["r²SCAN single point, 2 runs (3 atoms): 4 s (108 k-points) and 6 s (500 k-points) on 4 vCPUs (Intel Xeon).", "r²SCAN single point with band energies, 2 runs (3 atoms, 256 k-points): 7 s (bands at 23 k-points) and 8 s (bands at 156 k-points) on 4 vCPUs (Intel Xeon).", "r²SCAN+SOC single point with band energies (3 atoms, 196 k-points, with a search for the band edges over many further k-points): 17 s on 4 vCPUs (Intel Xeon).", "Together these used 2.8 vCPU-minutes."]}}